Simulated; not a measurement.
{"material": "amorphous SiO₂/largely crystalline HfO₂ with an oxide layer of 75% Li and 25% W", "family": "dipole layers between amorphous silica and largely crystalline hafnia", "design": {"dopant": "Li", "codopant": "W", "share": 25}, "added_cations_1e14_per_cm2": {"Li": 5.44, "W": 1.81}, "method": "Learned potentials made this structure. NEP89 quenched the two films, and PET-MAD relaxed them, and then, with every mass set to 25 u, melted the middle of the stack at 5000 K, held it at 3200 K for 4.5 ps, cooled it to 1400 K in 9 ps and then to 100 K, and relaxed it. r²SCAN at 500 eV (PAW, Γ point, dipole correction) then relaxed it for up to 12 steps, towards 0.12 eV/Å. Atoms tagged 0 stayed where the potentials put them, and those tagged 2 moved as one body. The undoped stacks' and crystalline oxides' values were calculated beforehand in the DFT code, with the same PAW files. A threshold shift is the vacuum step of a blank, which is the same stack with a layer of HfO₂, less this stack's.", "check_against_measurements": "This method missed its check: for six elements, differences between mean shifts were 0.32 V off, where 0.25 was allowed and predicting no change gives 0.44. That supports a large change's direction, and not its size. The other quantities are unchecked. No measured shift was compared for Li. No measured shift was compared for W.", "limits": "There is no silicon channel, gate metal or fixed charge, and the layer was put at the interface by hand. The potentials have no explicit long-range electrostatics. PET-MAD's energies favour large dipoles more than r²SCAN's do, so it probably exaggerates differences between layers. The slab's free faces can set its gap. The melt's height is fixed by an assumed volume for each oxide, which the added thickness mostly repeats.", "note": "This is one small glass. Its step scatters from glass to glass by 0.6 to 1.2 V, depending on the layer, so only the mean of many is a prediction. A state's shares are as the DFT code divides it among the atoms, and another division would give other shares.", "zero_of_the_shifts": "The blank only adds HfO₂ to HfO₂, which should shift nothing, yet its vacuum step lies 0.26 ± 0.05 V from that of the stack with no layer, for an unknown cause. So the zero of these shifts is unsure by about that much, and those from the blank were mostly more negative than the measured ones.", "threshold_shift_of_all_cells_V": {"mean": -0.741, "standard_error": 0.079, "cells": 127, "mean_from_the_stack_with_no_layer": -0.474}, "r2SCAN": {"vacuum_step_hafnia_less_silica_eV": -0.728, "slab_gap_eV": 2.842, "highest_filled_state_shares": {"O": 0.95, "Si": 0.0, "Hf": 0.05, "Li": 0.0, "W": 0.0}, "lowest_empty_state_shares": {"O": 0.39, "Si": 0.0, "Hf": 0.07, "Li": 0.0, "W": 0.53}, "threshold_shift_V": -1.657, "largest_force_left_eV_per_angstrom": 0.101, "dopants": {"Li": {"effective_coordination_number": 2.74, "oxygen_bond_angstrom": 1.96, "share_of_its_oxygens_on_Si": 0.5, "share_of_its_oxygens_on_Hf": 0.44}, "W": {"effective_coordination_number": 4.75, "oxygen_bond_angstrom": 1.852, "share_of_its_oxygens_on_Si": 0.18, "share_of_its_oxygens_on_Hf": 0.64}}, "Si_O_Si_bridges": 45, "oxygens_on_one_Si": 7, "O_O_bonds": 0}, "structure_from_the_learned_potentials": {"cell_angstrom": [10.5, 10.5, 28.0], "elements": "O Si Si Si O O O Si O O O Si Si O Si O Si Si Si O Si O O Si O O O Si Si O O O O O Si O O Si O O Si O O O O Si O O Si O O O O Si O Si O O O Si Si O O Si O O O O O O O O Hf O O Hf O O O O Hf O O Hf Hf O Hf O O O Hf O Hf O O O O O Hf O Hf O O O Hf O O Hf O O Hf Hf O O Hf O O O O Hf Hf O O O O Hf O Hf O O Hf O O O Hf O O O Hf O Hf O O Hf O O Li O Li O Li O W O O Li O Li W O Li", "tags": "11100011111001000110111001011001110001011000001100101011000001110010000121212211121221122211111221212111221211112122221122111122221211222222112111111111111111111", "positions_angstrom": [[3.746, 3.248, 12.298], [4.96, 3.536, 11.21], [6.398, 7.382, 9.008], [1.159, 3.825, 5.83], [6.919, 7.622, 5.846], [6.469, 1.469, 6.067], [10.204, 4.133, 9.781], [8.963, 3.539, 10.679], [1.762, 2.918, 17.159], [7.766, 0.545, 11.11], [4.037, 9.845, 11.258], [8.874, 3.632, 6.155], [10.361, 4.846, 8.331], [4.366, 2.771, 15.044], [3.841, 4.795, 5.634], [1.033, 4.197, 7.417], [7.846, 0.888, 6.744], [7.092, 1.32, 9.76], [4.69, 9.838, 9.766], [4.77, 3.497, 5.235], [7.028, 5.733, 11.539], [9.985, 0.916, 9.875], [0.686, 7.818, 11.777], [8.081, 8.376, 6.729], [1.217, 0.791, 8.067], [8.258, 4.682, 11.564], [1.856, 8.238, 7.247], [3.618, 9.842, 12.817], [0.552, 10.432, 9.213], [8.982, 2.022, 6.449], [10.392, 9.069, 8.699], [7.814, 8.505, 14.967], [5.429, 8.402, 9.775], [7.025, 6.349, 10.053], [2.26, 1.358, 6.964], [3.602, 4.779, 7.233], [3.718, 9.927, 8.457], [9.331, 0.883, 11.34], [2.317, 4.683, 5.041], [7.929, 2.772, 9.702], [3.579, 2.328, 13.668], [7.567, 8.204, 8.289], [1.594, 2.268, 5.815], [10.159, 4.002, 5.204], [4.715, 6.122, 5.312], [6.066, 3.047, 6.118], [0.823, 5.05, 12.235], [5.63, 0.613, 9.555], [0.318, 7.854, 7.723], [0.245, 6.421, 8.496], [9.594, 6.688, 13.423], [8.157, 9.908, 6.188], [9.535, 2.45, 11.824], [4.162, 3.597, 8.175], [1.971, 9.926, 12.954], [0.616, 6.516, 12.821], [7.372, 3.883, 5.594], [3.384, 2.216, 7.776], [7.768, 0.681, 8.33], [3.17, 9.232, 7.081], [5.41, 7.195, 6.322], [4.112, 3.844, 9.798], [6.003, 2.36, 11.237], [0.898, 9.402, 11.854], [5.585, 6.609, 7.837], [2.811, 0.039, 6.188], [1.483, 9.961, 10.449], [9.612, 7.793, 6.602], [8.996, 4.578, 7.478], [4.389, 8.449, 6.39], [5.712, 3.369, 7.69], [4.07, 8.632, 13.748], [4.205, 0.049, 22.53], [3.905, 5.636, 15.02], [5.677, 0.05, 21.145], [3.381, 0.113, 18.847], [2.912, 8.807, 22.902], [8.197, 7.048, 20.951], [7.155, 0.105, 17.16], [10.0, 7.48, 18.162], [2.906, 3.41, 18.866], [8.201, 3.549, 20.952], [1.883, 9.05, 19.26], [4.205, 3.55, 22.533], [6.789, 5.302, 21.436], [4.237, 1.94, 18.684], [0.447, 5.675, 17.543], [5.672, 7.051, 21.143], [0.106, 1.799, 22.953], [0.106, 8.801, 22.955], [5.756, 1.653, 16.326], [10.044, 10.285, 17.975], [7.793, 3.571, 18.702], [4.604, 0.021, 16.848], [0.873, 4.821, 15.783], [2.952, 0.051, 20.944], [5.353, 8.798, 22.958], [4.588, 7.61, 16.474], [9.457, 3.549, 22.533], [9.445, 2.18, 18.276], [1.539, 5.304, 21.431], [2.07, 2.715, 14.128], [1.632, 1.8, 19.334], [1.752, 6.813, 13.898], [1.542, 1.802, 21.43], [0.421, 7.053, 21.14], [7.422, 8.85, 19.141], [6.792, 1.8, 21.438], [7.076, 1.761, 19.345], [3.853, 4.509, 17.349], [2.888, 7.69, 15.219], [8.169, 6.834, 18.828], [5.677, 3.551, 21.146], [6.738, 7.017, 17.454], [1.541, 8.802, 21.428], [0.426, 0.051, 21.139], [0.104, 5.301, 22.956], [5.35, 5.301, 22.959], [9.091, 6.288, 15.95], [5.376, 5.714, 16.572], [9.455, 7.05, 22.532], [8.203, 0.044, 20.952], [6.866, 5.258, 19.35], [1.555, 9.095, 15.601], [9.18, 5.027, 18.366], [8.271, 0.216, 18.837], [2.95, 3.552, 20.949], [9.46, 0.048, 22.532], [8.163, 5.302, 22.906], [8.166, 1.802, 22.907], [0.978, 8.794, 17.565], [2.91, 5.306, 22.902], [4.698, 9.138, 19.07], [1.879, 7.025, 17.011], [6.79, 8.8, 21.436], [2.945, 7.06, 20.946], [0.424, 3.552, 21.14], [2.913, 1.803, 22.901], [4.202, 7.052, 22.531], [5.354, 1.8, 22.958], [2.672, 4.127, 15.641], [6.672, 1.212, 14.732], [8.163, 8.8, 22.909], [5.781, 8.959, 17.524], [1.532, 5.006, 19.109], [5.573, 4.965, 11.744], [2.1, 4.286, 11.24], [1.927, 0.264, 17.357], [1.245, 0.194, 14.745], [10.048, 10.267, 12.268], [6.425, 1.272, 12.849], [7.082, 6.753, 12.758], [0.515, 1.5, 17.457], [0.03, 1.379, 15.787], [6.624, 5.758, 15.0], [0.438, 3.595, 13.41], [4.066, 0.822, 13.362], [5.278, 6.11, 13.56], [8.143, 6.829, 14.58], [6.572, 3.466, 17.1], [7.828, 10.384, 15.299]]}, "structure_after_r2SCAN": {"cell_angstrom": [10.5, 10.5, 28.0], "elements": "O Si Si Si O O O Si O O O Si Si O Si O Si Si Si O Si O O Si O O O Si Si O O O O O Si O O Si O O Si O O O O Si O O Si O O O O Si O Si O O O Si Si O O Si O O O O O O O O Hf O O Hf O O O O Hf O O Hf Hf O Hf O O O Hf O Hf O O O O O Hf O Hf O O O Hf O O Hf O O Hf Hf O O Hf O O O O Hf Hf O O O O Hf O Hf O O Hf O O O Hf O O O Hf O Hf O O Hf O O Li O Li O Li O W O O Li O Li W O Li", "tags": "11100011111001000110111001011001110001011000001100101011000001110010000121212211121221122211111221212111221211112122221122111122221211222222112111111111111111111", "positions_angstrom": [[3.799, 3.297, 12.237], [5.003, 3.584, 11.147], [6.399, 7.385, 9.003], [1.159, 3.825, 5.83], [6.919, 7.622, 5.846], [6.469, 1.469, 6.067], [10.226, 4.145, 9.784], [8.99, 3.542, 10.674], [1.824, 3.125, 17.008], [7.759, 0.57, 11.109], [4.078, 9.936, 11.231], [8.874, 3.632, 6.155], [10.361, 4.846, 8.331], [4.419, 2.954, 14.965], [3.841, 4.795, 5.634], [1.033, 4.197, 7.417], [7.846, 0.888, 6.744], [7.086, 1.361, 9.756], [4.715, 9.852, 9.741], [4.77, 3.497, 5.235], [7.084, 5.758, 11.501], [9.978, 0.92, 9.859], [0.77, 7.859, 11.678], [8.081, 8.376, 6.729], [1.217, 0.791, 8.067], [8.298, 4.696, 11.562], [1.856, 8.238, 7.247], [3.658, 9.948, 12.782], [0.542, 10.438, 9.201], [8.982, 2.022, 6.449], [10.392, 9.069, 8.699], [7.936, 8.706, 14.772], [5.436, 8.402, 9.785], [7.063, 6.334, 10.003], [2.26, 1.358, 6.964], [3.602, 4.779, 7.233], [3.718, 9.927, 8.457], [9.333, 0.887, 11.323], [2.317, 4.683, 5.041], [7.97, 2.791, 9.671], [3.616, 2.435, 13.636], [7.567, 8.204, 8.289], [1.594, 2.268, 5.815], [10.159, 4.002, 5.204], [4.715, 6.122, 5.312], [6.066, 3.047, 6.118], [0.888, 5.106, 12.287], [5.648, 0.616, 9.495], [0.318, 7.854, 7.723], [0.245, 6.421, 8.496], [9.62, 6.787, 13.285], [8.157, 9.908, 6.188], [9.528, 2.446, 11.811], [4.162, 3.597, 8.175], [2.013, 9.993, 12.896], [0.669, 6.604, 12.767], [7.372, 3.883, 5.594], [3.384, 2.216, 7.776], [7.768, 0.681, 8.33], [3.17, 9.232, 7.081], [5.41, 7.195, 6.322], [4.124, 3.886, 9.775], [6.025, 2.384, 11.108], [0.945, 9.443, 11.81], [5.585, 6.609, 7.837], [2.811, 0.039, 6.188], [1.52, 10.015, 10.41], [9.612, 7.793, 6.602], [8.996, 4.578, 7.478], [4.389, 8.449, 6.39], [5.712, 3.369, 7.69], [4.155, 8.75, 13.702], [4.159, 0.342, 22.39], [3.986, 5.856, 14.945], [5.631, 0.344, 21.005], [3.365, 0.382, 18.73], [2.866, 9.1, 22.762], [8.151, 7.342, 20.81], [7.207, 0.348, 17.01], [9.974, 7.753, 17.994], [2.885, 3.684, 18.744], [8.154, 3.843, 20.812], [1.861, 9.317, 19.134], [4.159, 3.843, 22.392], [6.743, 5.596, 21.296], [4.207, 2.201, 18.645], [0.4, 5.914, 17.342], [5.626, 7.344, 21.003], [0.06, 2.092, 22.813], [0.059, 9.094, 22.815], [5.854, 1.891, 16.186], [10.054, 10.568, 17.861], [7.782, 3.864, 18.579], [4.645, 0.314, 16.726], [0.911, 4.972, 15.623], [2.905, 0.344, 20.804], [5.307, 9.092, 22.818], [4.572, 7.835, 16.457], [9.411, 3.843, 22.393], [9.451, 2.484, 18.109], [1.492, 5.597, 21.291], [2.118, 2.863, 14.066], [1.572, 2.084, 19.197], [1.767, 6.982, 13.861], [1.496, 2.095, 21.289], [0.375, 7.346, 21.0], [7.398, 9.144, 19.021], [6.746, 2.093, 21.298], [7.073, 2.04, 19.192], [3.881, 4.755, 17.26], [2.905, 7.882, 15.161], [8.171, 7.127, 18.704], [5.631, 3.844, 21.006], [6.813, 7.331, 17.279], [1.495, 9.096, 21.288], [0.38, 0.345, 20.999], [0.057, 5.594, 22.815], [5.304, 5.594, 22.818], [9.18, 6.468, 15.818], [5.432, 5.957, 16.522], [9.409, 7.344, 22.392], [8.157, 0.337, 20.812], [6.809, 5.55, 19.181], [1.609, 9.33, 15.5], [9.16, 5.318, 18.268], [8.274, 0.495, 18.708], [2.903, 3.846, 20.808], [9.414, 0.341, 22.392], [8.117, 5.596, 22.766], [8.12, 2.096, 22.767], [0.97, 9.044, 17.443], [2.863, 5.599, 22.762], [4.688, 9.416, 18.957], [1.855, 7.249, 16.902], [6.744, 9.094, 21.296], [2.899, 7.353, 20.806], [0.378, 3.846, 21.0], [2.867, 2.096, 22.761], [4.156, 7.345, 22.391], [5.307, 2.093, 22.818], [2.755, 4.344, 15.534], [6.765, 1.451, 14.589], [8.117, 9.093, 22.768], [5.77, 9.228, 17.417], [1.472, 5.249, 18.93], [5.639, 4.981, 11.705], [2.138, 4.155, 11.442], [1.931, 0.52, 17.221], [1.307, 0.447, 14.652], [10.072, 10.266, 12.23], [6.558, 1.372, 12.727], [7.123, 6.841, 12.664], [0.524, 1.775, 17.329], [0.037, 1.661, 15.649], [6.672, 5.985, 14.941], [0.442, 3.883, 13.742], [4.07, 0.92, 13.363], [5.328, 6.352, 13.51], [8.197, 7.006, 14.463], [6.584, 3.742, 16.957], [7.896, 10.592, 15.182]]}, "run_times": ["melt and quench of 2 cells with the learned potential PET-MAD, 64 runs (161 atoms): 2,930 to 5,419 s each on 4 vCPUs (AMD EPYC, Intel Xeon).", "r²SCAN relaxation, 127 runs (161 atoms): 95 to 744 s each on 16 vCPUs (AMD EPYC, Intel Xeon).", "HSE06 single point, 4 runs (161 atoms): 447 to 603 s each on 16 vCPUs (AMD EPYC, Intel Xeon)."]}